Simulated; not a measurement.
{"formula": "Na2CeNpBr8", "space_group": "P-1", "property": "refractive index and optical absorption", "method": {"name": "r²SCAN+U by independent particles, moved to HSE06's gap, without excitons, local fields, phonons or spin–orbit coupling", "program": "dft", "known_error": "We have no test on magnets, and in our tests on 54 other crystals with direct gaps over 1.2 eV, it missed the refractive index measured below the gap by 3% on average."}, "notes": ["Spin–orbit coupling, which is left out, splits a partly filled f shell, and may change the gap and this spectrum markedly.", "The onsets share the error of HSE06's gap. We have no test on such magnets, and in our tests on four magnetic dioxides of actinides HSE06 missed the measured gap by 0.3 eV on average.", "Coordinates of k are in the reciprocal axes of the conventional cell.", "The remaining notes are on the crystal's structure and ground state.", "A partly filled 5f shell has several states in r²SCAN, and a calculation can end in one that is up to 0.1 eV per atom above the lowest, with another gap and another ranking of the magnetic orders.", "The ground state's moments on neptunium are the spins alone, without the orbital moments that spin–orbit coupling brings. The real moments on neptunium, and their order, may be quite different, or they may vanish.", "An order of f orbitals can distort a crystal far more here than it really does.", "r²SCAN puts the filled 5f levels of neptunium too high and the empty ones too low, so the real gap may be much wider than r²SCAN's, as it was by 1.5 to 2 eV in our tests of three dioxides.", "With spin–orbit coupling a gap in r²SCAN+U is usually too narrow, so it needn't be nearer the real one than the gap without.", "r²SCAN+U can choose the wrong magnetic order, or give one to a crystal that really has none."], "caution": "The crystal's structure or ground state is in some doubt; see the notes after the results.", "values": {"refractive_index_at_long_wavelengths": 1.73, "electronic_permittivity": 3.0, "refractive_index_at_589_nm": 1.76, "refractive_index_at_589_nm_by_polarisation": {"at 37° from a": 1.71, "at 52° from c": 1.78, "at 38° from c": 1.8}, "birefringence_at_long_wavelengths": 0.075, "birefringence_at_589_nm": 0.087, "abbe_number": 32, "onset_of_direct_absorption_at_1_per_μm_eV": 3.57, "onset_above_band_gap_eV": 0.21, "onset_of_direct_absorption_at_10_per_μm_eV": 5.43, "direct_absorption_at_589_nm_per_μm": 0, "efficiency_of_an_ideal_solar_cell_0.5_μm_thick_by_direct_absorption_percent": 1.0}, "structure": {"cell": {"a": 6.706, "b": 7.025, "c": 8.883, "alpha": 90.48, "beta": 90.49, "gamma": 92.67}, "sites": [["Na", "2i", 0.4989, 0.4981, 0.7491], ["Ce", "1a", 0, 0, 0], ["Np", "1b", 0, 0, 0.5], ["Br", "2i", 0.2282, 0.8396, 0.7483], ["Br", "2i", 0.2326, 0.8449, 0.2525], ["Br", "2i", 0.2636, 0.3312, 0.4959], ["Br", "2i", 0.2654, 0.3321, 0.9988]], "relaxed_in": "r²SCAN+U (U = 1 eV on Ce)", "starting_structure": "a calculated one from the Alexandria database"}, "ground_state": {"method": "r²SCAN+U", "program": "dft", "energy_above_hull_meV_per_atom": 40, "magnetic_order": "ferromagnetic", "kind_of_order_is_decided_in_this_method": false}, "notes_on_the_results": {"notes": ["Every transition is moved up by 1.91 eV, which makes the least direct gap 3.36 eV, as in HSE06. That is also its band gap.", "The transition across r²SCAN+U's least direct gap, at the zone-boundary point k = (0, 0, 0.5), is forbidden or nearly so: its Kane energy 2|p|²/m is under 0.01 eV. No transition at that point up to 3.0 eV higher has a mean Kane energy of 1 eV.", "Some polarisation reaches 1 per μm at 3.36 eV, and each has done so by 4.42 eV. But they don't all reach it at once until 5.08 eV.", "Up to 10 eV, the mean ε₂, smoothed by 0.1 eV, has 5 peaks, of which the lowest in energy and the most prominent are 0.21 at 3.6 eV, 0.78 at 5.7 eV, 4.1 at 7.5 eV and 3.1 at 8.3 eV.", "The shift exceeds the gap that it corrects, so the strength of the absorption near the edge is uncertain. Where that absorption is strong, the index is uncertain too, even at long wavelengths. In a magnet one shift for all transitions is crude, and those within an ion's own shell, which colour many such crystals, are missing. With Np, spin–orbit coupling could lower the edge by anything from almost nothing to about 1.2 eV, and no value from this spectrum is corrected for that. If p, d or f levels of Np form a band edge, spin–orbit coupling mixes them, which can brighten a weak or forbidden transition, though not one that parity forbids, and can shrink the spread between polarisations. r²SCAN+U misplaces the f levels of Ce and Np, so the transitions from or to them are unreliable.", "The remaining notes are on the crystal's structure and ground state.", "The magnetic order is undecided, since the states that were compared may fill their orbitals differently."]}, "run_times": {"this_property": ["HSE06 single point with band energies, 2 runs (12 atoms, 3×3×3 k-mesh, bands at 8 k-points, spin-polarised): 9.2 to 18 min each on 16 vCPUs (Intel Xeon).", "PBEsol+U single point, 2 runs (12 atoms, 8 k-points, spin-polarised): 30 s to 2.0 min each on 4 vCPUs (Intel Xeon).", "PBEsol+U single point (12 atoms, 8 k-points, spin-polarised): 1.8 min on 16 vCPUs (Intel Xeon).", "PBEsol+U search for the lowest filling of the orbitals (12 atoms, 8 k-points, spin-polarised, light settings): 3.9 min on 4 vCPUs (Intel Xeon).", "r²SCAN+U single point with independent-particle optics, 2 runs (12 atoms, 96 k-points, spin-polarised): 5.5 min (1 k-point for the optics, 45 empty bands) and 17 min (96 empty bands, k·p interpolation between the k-points) on 16 vCPUs (Intel Xeon).", "r²SCAN+U single point with independent-particle optics, with its SCF unconverged (12 atoms, 96 k-points, 1 k-point for the optics, 45 empty bands, spin-polarised): 3.4 min on 16 vCPUs (Intel Xeon).", "Together these used 15 vCPU-hours."]}}